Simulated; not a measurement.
{"formula": "Ca5Ni15B4", "space_group": "P6_3/mmc", "property": "Bader charges", "method": {"name": "r²SCAN, with Bader's analysis of the density", "program": "our DFT code", "known_error": "In our tests on over 100 crystals, our DFT code's and VASP's mean charges of an element differed by 0.01 e in the median, and by about 0.3 e at most, in perchlorates, where our DFT code's match a calculation with all the electrons."}, "notes": ["Sites are numbered by element in the order of the structure's list, and are given only where an element's atoms differ by 0.05 e or more.", "A Bader charge is not an oxidation state: in a salt it's usually smaller, and in an alloy it also counts how the atoms share the space.", "Our own script averages the atoms' charges, and gives any maximum of the density on a bond between two like atoms of a non-metal or metalloid to those atoms.", "Electrons between the atoms, as in an electride, count as an atom's unless the density has a maximum there."], "values": {"mean_charges_e": {"Ca": 1.3, "Ni": -0.36, "B": -0.3}, "charges_of_unlike_sites_e": {"Ca1": 1.35, "Ca2": 1.26, "Ca3": 1.32, "Ni1": -0.65, "Ni2": -0.29, "Ni3": -0.29, "Ni4": -0.42, "Ni5": -0.27}, "mean_basin_volumes_Å3": {"Ca": 12.3, "Ni": 14.1, "B": 7.9}}, "structure": {"cell": {"a": 5.05, "c": 27.585}, "sites": [["Ca", "2c", "1/3", "2/3", 0.25], ["Ca", "4f", "1/3", "2/3", 0.0185], ["Ca", "4f", "1/3", "2/3", 0.1313], ["Ni", "2a", 0, 0, 0], ["Ni", "2b", 0, 0, 0.25], ["Ni", "2d", "1/3", "2/3", 0.75], ["Ni", "12k", 0.1639, 0.3278, 0.578], ["Ni", "12k", 0.1673, 0.3346, 0.6777], ["B", "4e", 0, 0, 0.1284], ["B", "4f", "1/3", "2/3", 0.6267]], "relaxed_in": "r²SCAN", "starting_structure": "a measured one from the Crystallography Open Database"}, "ground_state": {"method": "r²SCAN", "program": "our DFT code", "energy_above_hull_meV_per_atom": 0, "magnetic_order": "none"}, "run_times": {"this_property": ["Our DFT code, r²SCAN single point with Bader charges (48 atoms, 200 k-points): 1.9 min on 16 vCPUs (AMD EPYC)."]}}